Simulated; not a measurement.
{"formula": "Mg2SnGeN4", "space_group": "Pmn2_1", "property": "point defect", "of": {"defect": "Sb on Ge's site"}, "method": {"name": "HSE06 supercell at one k-point, with the atoms held where r²SCAN left them after a search in PBEsol, and corrected for its size", "program": "VASP 6.6.1, with our DFT code for the band gap and the permittivities, and pydefect 0.10.1 for the correction", "known_error": "Twenty donors' levels were 0.13 eV from measured ones on average, but the eight deeper than 0.1 eV were 0.3 off and the worst 1.2."}, "notes": ["Charges from +1 to −1 were calculated, in a supercell of 64 atoms whose images lie 10.3 Å apart. There, at one mean-value k-point, away from Γ, VASP relaxed eleven defect structures with PBEsol, and then, with r²SCAN, the best at each charge that the defect held. A relaxation stops, often at its first step in the second functional, once it is predicted to gain under 4 meV more in the first or 8 meV in the second, and that gain is counted. One that runs out of steps may have up to 50 meV left. The size correction (after Kumagai and Oba) uses a static permittivity of 7.9 to 9.9 by axis.", "Only the nearest neighbours are listed, so longer bonds may be left out.", "The remaining notes are on the crystal's structure and ground state.", "The gap in r²SCAN is typically 20 to 30% too narrow, by our tests."], "caution": "Some of these results are doubtful; see the notes after them.", "values": {"host_band_gap_eV": 2.73, "stable_charges": [1, 0], "transition_levels": [{"charges": "+1/0", "above_valence_band_eV": 2.7, "below_conduction_band_eV": 0.03, "kind": "shallow donor"}]}, "structure": {"cell": {"a": 6.532, "b": 5.856, "c": 5.329}, "sites": [["Mg", "4b", 0.249, 0.1658, 0], ["Sn", "2a", 0, 0.3462, 0.4962], ["Ge", "2a", 0, 0.6665, 0.9935], ["N", "2a", 0, 0.364, 0.1066], ["N", "2a", 0, 0.6693, 0.6445], ["N", "4b", 0.2337, 0.824, 0.1063]], "relaxed_in": "r²SCAN", "starting_structure": "a calculated one from the Alexandria database"}, "ground_state": {"method": "r²SCAN", "program": "our DFT code", "energy_above_hull_meV_per_atom": 19, "magnetic_order": "none"}, "notes_on_the_results": {"notes": ["VASP then ran HSE06 on two of the defect's structures and on the perfect cell, with the atoms held. Those are the states that were stable in r²SCAN or might become so, and the hybrid hasn't tested any other charge. The valence-band top is the perfect cell's highest level, moved by r²SCAN's step from its k-point to the true top, and the gap of 2.7 eV is HSE06's by our DFT code. These values leave out spin–orbit coupling, which hardly changes the ground state's gap.", "As the Fermi level rises through the gap, the defect's charge goes from +1 to 0. (+1/0) is shallow: no deeper state of its electron was found, and a hydrogen-like model with a calculated band mass of 0.21 free-electron masses binds it by roughly 0.034 eV. No negative state was found to be stable in the gap.", "Counting from the valence-band top, the study from r²SCAN's energies, in the same gap, has (+1/0) shallow, about 0.034 eV from the conduction-band bottom by a hydrogen-like model.", "At a charge of +1, it has 4 N at 1.99 Å, where Ge had 4 N at 1.87 Å.", "At a charge of −1 the extra electrons spread widely from each of the search's usual starting structures that settled in PBEsol, whose conduction band lies too low. So four distorted starting structures were relaxed again at a k-point where that band lies 0.72 eV higher. The lowest structure that kept those electrons localised was relaxed in r²SCAN at the usual k-point, and kept them there too.", "A shallow level's depth isn't the hybrid's own, since the model takes its mass and permittivity from the study in r²SCAN. HSE06 often makes so wide a gap too narrow, by a few tenths of an eV or, in the widest, by over 2 eV, so levels may lie further from one edge or both than is given, and one just inside the true gap may be missed."]}, "run_times": {"this_property": ["Our DFT code, r²SCAN single point (16 atoms, 48 k-points): 11 s on 4 vCPUs (AMD EPYC).", "Our DFT code, HSE06 single point with band energies (16 atoms, 54 k-points, bands at 2 k-points): 1.7 min on 16 vCPUs (AMD EPYC).", "Our DFT code, r²SCAN single point with band energies (16 atoms, 108 k-points, bands at 4 k-points): 14 s on 4 vCPUs (AMD EPYC).", "Our DFT code, r²SCAN DFPT Γ-point phonons, permittivity and Born charges with their ground state (16 atoms, 72 k-points, further k-points of its own for the field's response): 74 s on 16 vCPUs (AMD EPYC).", "pydefect, finite-size charge corrections, 13 runs: 2 to 3 s each on 4 vCPUs (Intel Xeon), summing to 29 s.", "Its runs, timed or not, include those on the perfect crystal, and the semilocal search for the defect's structures."]}}